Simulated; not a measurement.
{"material": "amorphous WO₃", "defect": "interstitial Ti", "method": "These results are calculated by density functional theory, in the hybrid HSE06 unless a key names another functional. The film is modelled by 6 periodic cells, with no surface, which were chosen from 7 for a low energy and a wide gap. First the learned potential PET-MAD-S 1.6 quenched them from the melt at about 70 K/ps, with springs to keep hot anions from pairing. r²SCAN then aged each by keeping whichever of over 100 local disturbances lowered it, and r²SCAN+rVV10 relaxed it to zero stress. Plain r²SCAN then relaxed its atoms once more. Each site is a random hollow of a cell. The film only relaxes about the defect, and isn't melted or annealed with it, so an impurity that was there during growth may be bonded otherwise. The search can move the defect by a bond or more, and to another place at each charge. Our plane-wave PAW DFT code relaxed each charge at fixed volume and spin, first in r²SCAN (500 eV) from distorted starts and from the neighbouring charges' structures, and then in HSE06 (450 eV) from the best of those, at Γ. Spin–orbit coupling and zero-point motion are left out. Charged cells have Kumagai and Oba's correction, and vertical levels that of Gake et al., both in our own code, with the film's dielectric constants from perturbation theory in r²SCAN, at Γ in one to three of its cells.", "known_error": "In our tests, mostly on vacancies, H and main-group guests in oxides and nitrides, a site's thermodynamic level in HSE06 moved by 0.05 eV in VASP at the same structures (root mean square), by 0.2 in a cell four times as large, and by 0.2 with 60% more starts, which moved a mean of six sites by 0.1. Most hardly moved, and a few by 1 eV or more. Those starts moved HSE06's vertical levels by 0.4 eV, and formation energies in both HSE06 and r²SCAN by 0.2, apart from two sites in Si₃N₄. Where we compared them, HSE06's gaps of such cells lay from about 1.5 eV under measured ones (SiO₂ and AlN) to about 1 over (Nb₂O₅), so whether a level near an edge is in a real film's gap isn't settled.", "check_against_measurements": "In HSE06, eleven vertical levels in amorphous oxides were 0.9 eV from measured absorption, photoemission and detrapping energies (root mean square), which misses our bar of 0.6, though an absorption also has the attraction that these leave out. The error in a change was 1.2 eV, against 2.1 for predicting none. HSE06's thermodynamic levels in two silicate glasses failed against redox potentials in melts: under 80% of pairs were in order, and changes were worse than predicting none. A melt compensates each charge and these cells don't, and the errors follow the defect's charge, by about 1 eV for each unit.", "definitions": "A level is the Fermi level at which two relaxed charges are equal in energy, whatever barrier lies between them. A vertical level keeps the atoms of its first charge, and has no attraction between electron and hole. Each method's edges are its own highest filled and lowest empty levels of the same cell with nothing added. They can be tail states, and they and the film's own traps can lie on the miscoordinated atoms that a fast quench leaves. U is the level at which a charge gains an electron less that at which it loses one. It is given only at sites where every carrier is on or beside the defect, and the spin on the Ti changes in both steps with no bond between anions made or broken, so its mean needn't be the difference of the mean levels. A carrier counts as spread if under about half of it lies in a sphere of 15 atoms' volume. So small a cell can't hold a shallow, hydrogen-like state. A state with no unpaired electron is spin-restricted. Each method has its own state of each charge, which is the lowest that it found, except that one with a spread carrier has to be 0.7 eV lower to count, and one with a carrier trapped elsewhere 0.5 eV. Charges that weren't tried can be lower, as the film itself can trap further carriers. A bond is any contact within 0.45 Å of the covalent radii's sum that no third atom bridges at over 80°. Formation energies have the Fermi level at the method's own valence edge, and exchange atoms with ω-Ti. They leave out what the glass itself gained, where undoing the defect shows a gain. If the Ti held all the change, its formal valence would be the charge. An atom's spin or share is that in its Voronoi cell.", "charges_tried": ["+4", "+3", "+2", "+1", "0"], "site": "1 of 6", "place_angstrom": [6.75, 9.09, 13.62], "the_host_cells_atoms_by_number_of_bonds_in_r2scan": {"O": {"1": 15, "2": 64, "3": 2}, "W": {"4": 1, "5": 11, "6": 15}}, "structure_before_relaxing_made_from_the_r2scan_host": {"lattice_angstrom": [[7.698, -0.561, 0.898], [-0.561, 14.321, 0.004], [0.907, 0.011, 14.801]], "positions_angstrom": {"O1": [1.35, 9.5, 7.92], "O2": [3.73, 1.76, 2.95], "O3": [6.06, 6.35, 1.94], "O4": [3.58, 9.76, 12.14], "O5": [6.29, 10.19, 11.89], "O6": [10.1, 3.61, 9.81], "O7": [5.3, 1.0, 10.21], "O8": [7.81, 2.11, 10.06], "O9": [10.26, 9.09, 4.66], "O10": [-0.92, -0.09, 4.93], "O11": [8.85, 5.37, 15.01], "O12": [6.98, 7.35, 10.54], "O13": [1.47, 10.93, 5.85], "O14": [10.16, 1.88, 11.82], "O15": [6.04, 0.47, 13.98], "O16": [12.64, 7.96, 5.04], "O17": [3.41, 7.59, 2.33], "O18": [2.94, 11.73, 7.85], "O19": [9.33, 4.67, 7.25], "O20": [7.71, 2.51, 12.82], "O21": [6.68, 5.74, 7.9], "O22": [13.32, 10.51, 4.89], "O23": [8.38, 12.3, 5.19], "O24": [4.68, 11.65, 13.75], "O25": [2.79, 12.42, 12.19], "O26": [9.25, 10.91, 2.98], "O27": [7.54, -0.59, 10.08], "O28": [14.45, 11.84, 2.8], "O29": [15.32, 9.04, 5.65], "O30": [7.5, 1.92, 3.49], "O31": [13.77, 7.51, 7.34], "O32": [2.96, 8.09, 13.92], "O33": [8.05, 4.69, 2.91], "O34": [3.86, 0.63, 12.33], "O35": [0.86, 11.74, 9.44], "O36": [11.8, 11.4, 2.44], "O37": [4.53, 11.26, 10.05], "O38": [1.59, 0.71, 1.72], "O39": [5.66, 7.35, 14.58], "O40": [6.41, 5.96, 4.95], "O41": [5.16, 14.16, 3.34], "O42": [6.26, 4.53, 14.89], "O43": [10.97, 11.66, 4.98], "O44": [2.15, 10.61, 14.28], "O45": [1.21, 7.3, 3.85], "O46": [2.71, 8.28, 6.01], "O47": [2.48, 6.06, 0.59], "O48": [1.61, 8.01, 11.43], "O49": [3.02, 2.79, 6.29], "O50": [3.92, 9.3, 8.51], "O51": [3.57, -0.01, 6.26], "O52": [0.04, 13.15, 12.0], "O53": [5.75, 1.41, 7.74], "O54": [0.39, 8.53, 13.76], "O55": [9.5, 4.7, 12.18], "O56": [-0.97, 11.02, 7.58], "O57": [8.79, 0.45, 14.3], "O58": [4.68, 4.62, 6.33], "O59": [1.46, 1.26, 4.37], "O60": [5.32, 12.97, 8.17], "O61": [3.41, 4.15, 13.48], "O62": [2.15, 3.82, 3.98], "O63": [4.08, 6.82, 7.68], "O64": [5.48, 3.75, 3.25], "O65": [5.77, 1.68, 1.38], "O66": [7.61, 4.64, 10.55], "O67": [0.95, 3.47, 14.45], "O68": [15.32, 14.36, 8.68], "O69": [1.82, 7.13, 9.02], "O70": [3.18, 13.22, 14.75], "O71": [7.22, 6.05, 12.89], "O72": [12.82, 10.08, 7.37], "O73": [0.56, 13.01, 6.88], "O74": [9.86, 2.79, 2.2], "O75": [5.25, 1.82, 5.08], "O76": [3.35, 1.48, 8.54], "O77": [2.06, 13.84, 10.21], "O78": [3.59, 6.15, 4.65], "O79": [10.97, 9.08, 1.63], "O80": [5.22, 13.01, 11.88], "O81": [1.01, 10.56, 11.9], "W82": [2.88, 4.51, 5.45], "W83": [3.47, 1.08, 10.26], "W84": [5.54, 6.21, 6.75], "W85": [8.1, 6.28, 11.2], "W86": [1.76, 9.12, 12.82], "W87": [7.0, 0.78, 9.23], "W88": [1.99, 2.05, 2.68], "W89": [13.01, 11.81, 3.7], "W90": [4.63, 11.38, 8.18], "W91": [3.36, 11.4, 15.31], "W92": [4.3, 1.49, 6.63], "W93": [13.62, 8.93, 6.13], "W94": [6.47, 5.24, 3.3], "W95": [7.61, 1.66, 14.37], "W96": [0.75, 11.34, 7.63], "W97": [2.8, 7.82, 4.11], "W98": [1.26, 12.29, 11.23], "W99": [5.77, 1.7, 3.2], "W100": [4.83, 11.04, 11.89], "W101": [2.71, 8.23, 7.85], "W102": [3.22, 7.78, 0.5], "W103": [7.18, 5.96, 14.72], "W104": [0.7, -0.03, 5.43], "W105": [4.22, 13.72, 13.23], "W106": [9.05, 3.36, 11.13], "W107": [2.44, 4.53, 14.81], "W108": [9.48, 10.79, 4.98], "Ti109": [6.75, 9.09, 13.62]}}, "gap_in_hse06_ev": 3.86, "gap_in_r2scan_ev": 2.8, "levels": [{"charges": "+4/+3", "above_valence_edge_in_hse06_ev": 2.61, "below_conduction_edge_in_hse06_ev": 1.24, "above_valence_edge_in_r2scan_ev": 1.94}, {"charges": "+3/+2", "above_valence_edge_in_hse06_ev": 2.97, "below_conduction_edge_in_hse06_ev": 0.88, "above_valence_edge_in_r2scan_ev": 2.19}, {"charges": "+2/+1", "above_valence_edge_in_hse06_ev": 3.42, "below_conduction_edge_in_hse06_ev": 0.44, "above_valence_edge_in_r2scan_ev": 2.59, "notes_on_hse06": ["Here a carrier lies mainly on the film's atoms beyond the defect's first neighbours at charge +1, in a trap that the film has anyway or that the defect made."]}, {"charges": "+1/0", "above_valence_edge_in_hse06_ev": 3.64, "below_conduction_edge_in_hse06_ev": 0.22, "above_valence_edge_in_r2scan_ev": 2.92, "notes_on_hse06": ["Here a carrier lies mainly on the film's atoms beyond the defect's first neighbours at charge +1 and 0, in a trap that the film has anyway or that the defect made."]}], "vertical_levels": [{"from_charge": "+4", "to_charge": "+3", "above_valence_edge_in_hse06_ev": 3.52, "below_conduction_edge_in_hse06_ev": 0.33}, {"from_charge": "+3", "to_charge": "+4", "above_valence_edge_in_hse06_ev": 1.28, "below_conduction_edge_in_hse06_ev": 2.58}, {"from_charge": "+2", "to_charge": "+3", "above_valence_edge_in_hse06_ev": 1.74, "below_conduction_edge_in_hse06_ev": 2.12}], "u_by_charge_in_hse06_ev": {"+3": 0.36}, "states_in_hse06": [{"charge": "+4", "unpaired_electrons": 0, "lowest_of_the_charges_tried_at_fermi_levels": "below 2.61 eV", "formation_energy_in_r2scan_ev": -12.09, "correction_included_in_hse06_ev": 1.7, "bonds_of_the_added_Ti": "O at 1.80, O at 1.81, O at 1.91, O at 1.95, O at 2.16, O at 2.67 Å", "unpaired_electrons_tried_in_either_method": [0], "starts": {"HSE06": 1, "r²SCAN": 8}, "largest_force_ev_per_angstrom": 0.039, "relaxed_positions_of_atoms_that_moved_over_0.15_angstrom": {"O2": [3.78, 1.98, 2.98], "O5": [6.15, 10.0, 12.27], "O6": [9.99, 3.59, 9.91], "O12": [7.45, 7.79, 10.91], "O18": [2.95, 11.63, 8.08], "O25": [2.97, 12.15, 11.89], "O27": [7.38, -0.5, 10.03], "O32": [2.84, 8.07, 14.15], "O34": [3.81, 0.49, 12.35], "O35": [0.65, 11.76, 9.39], "O37": [4.91, 11.15, 10.07], "O42": [6.32, 4.51, 14.62], "O45": [1.21, 7.34, 4.08], "O46": [2.85, 8.4, 6.07], "O48": [1.89, 7.83, 11.6], "O51": [3.41, 0.01, 6.26], "O52": [0.19, 12.9, 12.02], "O54": [0.32, 8.9, 13.39], "O55": [9.27, 4.75, 12.21], "O56": [-0.89, 10.78, 7.4], "O66": [7.51, 4.76, 10.56], "O71": [7.17, 6.47, 12.87], "O81": [1.09, 10.32, 11.55], "W85": [8.33, 6.15, 11.26], "W86": [2.09, 9.06, 12.88], "W97": [2.79, 7.84, 4.26], "W98": [1.36, 12.22, 11.03], "W102": [3.26, 7.77, 0.69], "W106": [8.93, 3.24, 11.16], "Ti109": [7.27, 8.61, 12.5]}}, {"charge": "+3", "unpaired_electrons": 1, "carriers": "on or beside the defect", "lowest_of_the_charges_tried_at_fermi_levels": "above 2.61 eV and below 2.97 eV", "formation_energy_in_r2scan_ev": -10.15, "correction_included_in_hse06_ev": 1.13, "bonds_of_the_added_Ti": "O at 1.91, O at 1.94, O at 1.99, O at 2.11, O at 2.17, O at 2.40 Å", "atoms_with_most_spin": [{"atom": "Ti109", "spin": 0.77}], "unpaired_electrons_tried_in_either_method": [1], "starts": {"HSE06": 1, "r²SCAN": 9}, "largest_force_ev_per_angstrom": 0.023, "relaxed_positions_of_atoms_that_moved_over_0.15_angstrom": {"O2": [3.75, 1.98, 3.0], "O5": [6.16, 10.09, 12.23], "O6": [9.91, 3.51, 9.84], "O8": [7.61, 2.18, 10.05], "O12": [7.35, 7.69, 10.99], "O14": [10.01, 1.83, 11.81], "O18": [2.94, 11.63, 8.02], "O25": [2.88, 12.17, 11.96], "O32": [2.79, 8.08, 14.16], "O34": [3.74, 0.49, 12.34], "O35": [0.68, 11.68, 9.41], "O37": [4.8, 11.13, 10.08], "O39": [5.66, 7.47, 14.46], "O42": [6.32, 4.49, 14.75], "O48": [1.95, 7.77, 11.57], "O51": [3.35, 0.02, 6.23], "O52": [0.12, 12.92, 12.04], "O53": [5.61, 1.3, 7.74], "O54": [0.31, 8.68, 13.54], "O55": [9.29, 4.68, 12.15], "O56": [-0.92, 10.78, 7.45], "O66": [7.5, 4.75, 10.53], "O71": [7.22, 6.28, 12.91], "O81": [0.98, 10.3, 11.71], "W85": [8.31, 6.15, 11.24], "W86": [1.99, 9.03, 12.81], "W98": [1.27, 12.15, 11.12], "W106": [8.88, 3.22, 11.12], "Ti109": [7.03, 8.43, 12.73]}}, {"charge": "+2", "unpaired_electrons": 0, "carriers": "on or beside the defect", "lowest_of_the_charges_tried_at_fermi_levels": "above 2.97 eV and below 3.42 eV", "formation_energy_in_r2scan_ev": -7.96, "correction_included_in_hse06_ev": 0.64, "bonds_of_the_added_Ti": "O at 1.91, O at 1.94, O at 1.94, O at 2.01, O at 2.17, O at 2.54 Å", "other_minima": [{"uncorrected_energy_over_this_in_hse06_ev": 0.28, "unpaired_electrons": 2, "carriers": "some trapped elsewhere in the film"}], "unpaired_electrons_tried_in_either_method": [0, 2], "starts": {"HSE06": 2, "r²SCAN": 10}, "largest_force_ev_per_angstrom": 0.036, "relaxed_positions_of_atoms_that_moved_over_0.15_angstrom": {"O1": [1.48, 9.44, 7.94], "O2": [3.75, 1.98, 3.0], "O5": [6.2, 10.03, 12.3], "O8": [7.69, 2.23, 10.02], "O12": [7.49, 7.72, 11.01], "O17": [3.25, 7.59, 2.32], "O18": [3.0, 11.62, 8.03], "O25": [2.91, 12.21, 11.97], "O32": [2.66, 8.09, 14.28], "O37": [4.87, 11.09, 10.09], "O39": [5.59, 7.46, 14.43], "O42": [6.27, 4.59, 14.72], "O45": [1.19, 7.38, 4.09], "O46": [2.91, 8.33, 6.03], "O47": [2.59, 5.98, 0.49], "O48": [2.12, 7.68, 11.61], "O50": [4.06, 9.24, 8.53], "O52": [0.15, 12.98, 12.0], "O54": [0.24, 8.67, 13.63], "O55": [9.35, 4.66, 12.21], "O56": [-0.86, 10.77, 7.46], "O66": [7.61, 4.79, 10.56], "O71": [7.28, 6.31, 12.91], "O81": [1.01, 10.37, 11.66], "W85": [8.43, 6.19, 11.29], "W86": [1.91, 9.03, 12.74], "W98": [1.33, 12.22, 11.09], "W106": [8.94, 3.25, 11.14], "Ti109": [7.22, 8.48, 12.77]}}, {"charge": "+1", "unpaired_electrons": 1, "carriers": "some trapped elsewhere in the film", "lowest_of_the_charges_tried_at_fermi_levels": "above 3.42 eV and below 3.64 eV", "formation_energy_in_r2scan_ev": -5.36, "correction_included_in_hse06_ev": 0.33, "bonds_of_the_added_Ti": "O at 1.92, O at 1.94, O at 1.94, O at 2.01, O at 2.17, O at 2.50 Å", "atoms_with_most_spin": [{"atom": "W108", "spin": 0.25, "from_the_added_atom_angstrom": 8.0, "bonds": "O at 1.71, O at 1.86, O at 1.93, O at 1.93, O at 1.94, O at 2.27 Å"}, {"atom": "W97", "spin": 0.24, "from_the_added_atom_angstrom": 7.1, "bonds": "O at 1.67, O at 1.87, O at 1.90, O at 1.95, O at 1.97, O at 2.31 Å"}, {"atom": "W91", "spin": 0.16, "from_the_added_atom_angstrom": 5.4, "bonds": "O at 1.75, O at 1.83, O at 1.92, O at 1.96, O at 2.02, O at 2.08 Å"}, {"atom": "W102", "spin": 0.12, "from_the_added_atom_angstrom": 4.1, "bonds": "O at 1.79, O at 1.79, O at 1.80, O at 1.89, O at 1.92 Å"}], "other_minima": [{"uncorrected_energy_over_this_in_hse06_ev": 0.31, "unpaired_electrons": 1}], "unpaired_electrons_tried_in_either_method": [1, 3], "starts": {"HSE06": 3, "r²SCAN": 15}, "largest_force_ev_per_angstrom": 0.033, "relaxed_positions_of_atoms_that_moved_over_0.15_angstrom": {"O1": [1.5, 9.42, 7.96], "O2": [3.74, 1.98, 3.01], "O5": [6.18, 10.03, 12.3], "O8": [7.67, 2.25, 10.03], "O12": [7.5, 7.73, 11.02], "O17": [3.22, 7.61, 2.29], "O18": [3.01, 11.59, 7.99], "O19": [9.46, 4.75, 7.28], "O25": [2.91, 12.21, 11.97], "O27": [7.47, -0.46, 10.12], "O32": [2.61, 8.1, 14.31], "O33": [8.02, 4.84, 2.87], "O37": [4.85, 11.08, 10.08], "O39": [5.59, 7.47, 14.42], "O42": [6.25, 4.59, 14.72], "O45": [1.2, 7.41, 4.12], "O46": [2.97, 8.26, 6.06], "O47": [2.58, 5.97, 0.47], "O48": [2.12, 7.68, 11.63], "O50": [4.09, 9.24, 8.52], "O51": [3.38, 0.03, 6.26], "O52": [0.13, 13.0, 11.97], "O54": [0.23, 8.67, 13.65], "O55": [9.35, 4.66, 12.22], "O56": [-0.87, 10.78, 7.47], "O61": [3.33, 4.02, 13.47], "O63": [4.2, 6.74, 7.8], "O66": [7.6, 4.8, 10.58], "O69": [1.96, 7.06, 9.07], "O71": [7.28, 6.32, 12.92], "O81": [0.99, 10.38, 11.7], "W85": [8.43, 6.2, 11.3], "W86": [1.89, 9.03, 12.77], "W98": [1.32, 12.22, 11.08], "W106": [8.93, 3.25, 11.15], "Ti109": [7.2, 8.48, 12.79]}}, {"charge": "0", "unpaired_electrons": 2, "carriers": "some trapped elsewhere in the film", "lowest_of_the_charges_tried_at_fermi_levels": "above 3.64 eV", "formation_energy_in_r2scan_ev": -2.45, "bonds_of_the_added_Ti": "O at 1.85, O at 1.91, O at 1.97, O at 2.01, O at 2.21, O at 2.60 Å", "atoms_with_most_spin": [{"atom": "W85", "spin": 0.64, "from_the_added_atom_angstrom": 3.0, "bonds": "O at 1.79, O at 1.87, O at 1.93, O at 1.98, O at 2.08, O at 2.09 Å"}, {"atom": "W108", "spin": 0.24, "from_the_added_atom_angstrom": 8.0, "bonds": "O at 1.71, O at 1.86, O at 1.92, O at 1.93, O at 1.93, O at 2.26 Å"}, {"atom": "W97", "spin": 0.23, "from_the_added_atom_angstrom": 7.2, "bonds": "O at 1.67, O at 1.88, O at 1.91, O at 1.95, O at 1.95, O at 2.32 Å"}, {"atom": "W91", "spin": 0.17, "from_the_added_atom_angstrom": 5.4, "bonds": "O at 1.75, O at 1.83, O at 1.91, O at 1.96, O at 2.01, O at 2.09 Å"}], "other_minima": [{"uncorrected_energy_over_this_in_hse06_ev": 0.13, "unpaired_electrons": 0}, {"uncorrected_energy_over_this_in_hse06_ev": 0.54, "unpaired_electrons": 4}], "unpaired_electrons_tried_in_either_method": [0, 2, 4], "starts": {"HSE06": 6, "r²SCAN": 26}, "largest_force_ev_per_angstrom": 0.037, "relaxed_positions_of_atoms_that_moved_over_0.15_angstrom": {"O1": [1.5, 9.47, 7.94], "O2": [3.73, 1.97, 3.01], "O5": [6.2, 10.06, 12.28], "O12": [7.55, 7.81, 11.06], "O17": [3.21, 7.62, 2.31], "O18": [3.01, 11.62, 7.97], "O25": [2.92, 12.23, 11.99], "O32": [2.57, 8.12, 14.36], "O33": [8.02, 4.84, 2.87], "O37": [4.82, 11.11, 10.09], "O39": [5.56, 7.48, 14.45], "O42": [6.22, 4.62, 14.76], "O45": [1.16, 7.4, 4.1], "O46": [2.92, 8.21, 6.07], "O47": [2.56, 5.98, 0.48], "O48": [2.11, 7.67, 11.66], "O50": [4.05, 9.26, 8.58], "O52": [0.15, 13.02, 11.95], "O54": [0.21, 8.68, 13.64], "O56": [-0.89, 10.78, 7.49], "O61": [3.31, 4.03, 13.48], "O63": [4.25, 6.79, 7.8], "O71": [7.22, 6.31, 12.92], "O81": [1.02, 10.4, 11.7], "W85": [8.42, 6.17, 11.34], "W86": [1.89, 9.02, 12.78], "W98": [1.34, 12.22, 11.08], "Ti109": [7.22, 8.52, 12.74]}}]}